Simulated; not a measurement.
{"material": "amorphous In₈₈W₁₂ oxide", "family": "amorphous oxide semiconductors", "design": {"base": "In", "second": "W", "second_percent": 12, "third": null, "third_percent": 0, "fourth": null, "fourth_percent": 0}, "nominal_atomic_percent": {"In": 32.84, "O": 62.69, "W": 4.48}, "method": "One cell of this glass, which learned potentials quenched from the melt and DFT then relaxed. One cell's values scatter about the glass's. Springs kept the hot anions from pairing. So fast a quench leaves more disorder than a real glass has, and the composition may really crystallise or unmix. VASP then calculated the cells in r²SCAN+rVV10 at one k-point, without spin. A cell counts as relaxed if no force is over 0.15 eV/Å. A learned potential proposes how the ions follow a strain or a field, and directions in which it slides are pinned. That can leave one cell's modulus a fifth too high. The moduli are Voigt's averages, an upper bound. Neighbours are counted within 1.32 times the cation's usual distance to its three nearest anions, and their means are over the cations. The mean bond length averages each kind of bond's median. The formation energy is from the elements' crystals and molecules, whose runs had their own cutoff and k-meshes, with no correction. The electrons' responses are plain r²SCAN's. ε∞ is from our DFT code, by perturbation theory on a 3×3×3 mesh, with the cells as VASP had relaxed them. The ions' part of κ is VASP's, with Born charges from a finite field at one k-point. The spectrum is VASP's, of independent electrons on a 3×3×3 mesh, with the empty bands raised by HSE06's shift. Tauc's line is fitted where α is 30,000 to 200,000 per cm, and no gap is given where it ends well below the cells' lowest transitions. The index is at 633 nm, from our DFT code's ε∞, with that spectrum's dispersion.", "check_against_measurements": {"summary": "Against measurements on dense films and bulk glasses of oxides and oxynitrides, this method's mean error, and its root-mean-square error in a change, were: density 1% low and 5% (45 cases); Young's modulus 18% low and 21% (29 cases); index 1% high and 3% (34 cases); dielectric constant κ 3% low and 37% (76 cases); Tauc gap 13% low and 23% (31 cases, and 1 with no value). Over amorphous materials of all sorts, they were 1% high and 2% for 50 bond lengths, and 1% high and 13% for 53 coordination numbers. No formation energy or thermal conductivity was compared. Those cases had ε∞ from VASP's finite field at one k-point, so the index and κ with our DFT code's ε∞ haven't been compared with measurements.", "properties": {"density": {"bar": "met", "least_change_taken_as_resolved": "12%"}, "Young's modulus": {"bar": "missed, with an error in a change of 21% (23% among films), against a bar of 11% and 64% for predicting no change", "least_change_taken_as_resolved": "26%"}, "refractive index": {"bar": "missed, with an error in a change of 4.1% among films, against a bar of 3.5% and 19% for predicting no change", "least_change_taken_as_resolved": "7%"}, "dielectric constant κ": {"bar": "missed, with an error in a change of 37% (45% among films), against a bar of 15% and 90% for predicting no change", "least_change_taken_as_resolved": "57%"}, "mean bond length": {"bar": "missed, with an error in a change of 2.7% among films, against a bar of 2% and 22% for predicting no change", "least_change_taken_as_resolved": "4%"}, "mean coordination number": {"bar": "missed, with an error in a change of 13% (15% among films), against a bar of 10% and 69% for predicting no change", "least_change_taken_as_resolved": "17%"}}}, "atoms_in_the_cell": {"In": 32, "O": 63, "W": 5}, "density_g_per_cm3": 7.013, "youngs_modulus_gpa": 95.261, "mean_coordination": 5.703, "mean_bond_length_angstrom": 2.125, "formation_energy_ev_per_atom": -1.898, "static_dielectric_constant": 18.605, "refractive_index": 2.159, "tauc_gap_ev": 3.009, "bulk_modulus_gpa": 92.311, "shear_modulus_gpa": 35.866, "electronic_dielectric_constant": 4.425, "hse06_gap_between_levels_at_gamma_ev": 2.781, "failures": [], "structure_from_the_learned_potential": {"cubic_cell_side_angstrom": 11.044, "positions_angstrom": {"In": [[1.785, 6.182, 3.069], [7.393, 10.544, 1.249], [9.0, 4.716, 8.179], [4.219, 10.176, 6.896], [10.556, 3.968, 2.43], [1.789, 9.576, 3.675], [7.582, 5.283, 1.747], [1.498, 1.319, 0.45], [5.185, 2.319, 1.061], [6.146, 4.476, 9.856], [2.81, 4.5, 0.497], [7.456, 2.541, 3.701], [6.78, 7.984, 4.506], [10.291, 0.472, 2.538], [4.906, 7.613, 1.323], [9.721, 9.026, 5.636], [1.455, 4.627, 8.773], [2.992, 4.08, 6.088], [10.312, 6.031, 10.904], [9.584, 5.702, 5.013], [1.604, 9.056, 0.338], [4.981, 5.249, 3.522], [3.685, 7.303, 8.885], [7.046, 7.391, 9.957], [3.26, 2.001, 8.994], [10.032, 8.192, 2.395], [0.912, 10.408, 7.871], [9.822, 9.784, 10.251], [7.68, 10.124, 7.819], [6.246, 5.403, 6.801], [4.803, 10.306, 10.366], [2.518, 2.19, 3.476]], "O": [[3.977, 9.265, 2.383], [6.781, 3.162, 5.528], [9.335, 9.848, 1.35], [10.373, 1.443, 0.45], [0.575, 2.165, 2.582], [6.249, 8.886, 0.23], [9.931, 9.93, 7.486], [8.94, 7.583, 4.145], [5.509, 6.387, 5.195], [10.278, 3.962, 6.524], [2.075, 3.097, 7.621], [5.635, 6.39, 8.668], [10.612, 9.863, 3.871], [4.441, 3.582, 10.55], [3.137, 0.214, 3.782], [3.678, 8.124, 7.008], [4.999, 9.716, 4.983], [5.611, 9.876, 8.477], [5.33, 1.857, 8.699], [8.249, 5.671, 9.939], [8.281, 5.928, 6.603], [0.88, 5.158, 1.244], [7.061, 3.838, 8.092], [6.075, 6.005, 0.324], [10.868, 8.054, 10.965], [1.127, 8.04, 2.311], [3.232, 4.184, 4.075], [7.025, 2.756, 11.014], [2.43, 7.502, 4.627], [1.232, 10.666, 1.731], [9.755, 1.688, 4.816], [6.304, 6.818, 2.771], [7.645, 9.132, 5.994], [8.32, 8.803, 9.279], [5.564, 1.223, 3.468], [9.274, 6.451, 1.587], [2.672, 5.85, 9.898], [0.292, 5.107, 4.025], [6.62, 9.694, 3.068], [9.336, 2.804, 9.286], [3.538, 8.516, 10.673], [1.418, 8.234, 8.128], [8.692, 4.338, 3.517], [3.166, 2.63, 1.618], [10.997, 7.269, 5.967], [10.946, 1.281, 7.4], [2.168, 5.855, 6.895], [7.522, 1.08, 7.233], [5.457, 0.256, 1.139], [6.12, 3.804, 2.449], [4.935, 1.131, 6.192], [3.311, 0.664, 10.614], [1.47, 2.388, 5.256], [1.552, 9.531, 5.859], [2.79, 0.203, 7.879], [10.737, 5.488, 8.992], [4.782, 3.886, 7.009], [9.187, 3.819, 0.842], [3.606, 5.988, 1.98], [1.72, 3.044, 10.282], [0.695, 10.55, 10.013], [8.226, 0.411, 10.442], [8.318, 1.296, 2.254]], "W": [[8.826, 2.203, 10.838], [1.72, 7.632, 6.41], [10.883, 2.333, 6.022], [4.955, 10.553, 3.383], [6.097, 2.172, 7.046]]}}, "structure_relaxed_by_dft": {"cubic_cell_side_angstrom": 10.987, "positions_angstrom": {"In": [[1.763, 6.14, 3.07], [7.387, 10.444, 1.189], [8.943, 4.701, 8.152], [4.211, 10.109, 6.805], [10.479, 3.938, 2.43], [1.819, 9.533, 3.676], [7.515, 5.281, 1.716], [1.476, 1.294, 0.399], [5.085, 2.251, 0.953], [6.108, 4.44, 9.789], [2.772, 4.504, 0.479], [7.384, 2.542, 3.65], [6.691, 7.968, 4.532], [10.238, 0.464, 2.543], [4.866, 7.591, 1.317], [9.657, 8.987, 5.683], [1.385, 4.587, 8.713], [2.979, 4.023, 6.065], [10.264, 6.03, 10.857], [9.522, 5.678, 5.009], [1.618, 8.991, 0.396], [4.942, 5.213, 3.477], [3.662, 7.249, 8.842], [6.983, 7.338, 9.891], [3.31, 2.069, 8.935], [9.94, 8.17, 2.461], [0.984, 10.381, 7.853], [9.834, 9.711, 10.123], [7.639, 10.102, 7.862], [6.188, 5.321, 6.741], [4.754, 10.267, 10.269], [2.503, 2.185, 3.437]], "O": [[3.901, 9.214, 2.353], [6.669, 3.198, 5.481], [9.346, 9.793, 1.317], [10.299, 1.395, 0.443], [0.571, 2.159, 2.542], [6.208, 8.852, 0.205], [9.932, 9.847, 7.571], [8.857, 7.55, 4.181], [5.424, 6.33, 5.174], [10.241, 3.96, 6.511], [2.003, 3.045, 7.565], [5.594, 6.332, 8.596], [10.563, 9.834, 3.919], [4.367, 3.566, 10.39], [3.168, 0.236, 3.757], [3.704, 8.049, 6.952], [4.989, 9.6, 4.898], [5.583, 9.776, 8.421], [5.387, 1.748, 8.67], [8.164, 5.595, 9.923], [8.211, 5.916, 6.585], [0.834, 5.144, 1.247], [7.038, 3.776, 8.031], [5.974, 5.98, 0.309], [10.885, 8.009, 10.813], [1.078, 7.993, 2.331], [3.186, 4.186, 4.06], [6.949, 2.693, 10.929], [2.448, 7.474, 4.596], [1.257, 10.627, 1.759], [9.689, 1.705, 4.78], [6.258, 6.798, 2.767], [7.593, 9.138, 6.012], [8.29, 8.704, 9.242], [5.566, 1.235, 3.48], [9.161, 6.502, 1.538], [2.599, 5.829, 9.836], [0.283, 5.064, 4.037], [6.62, 9.633, 3.037], [9.312, 2.798, 9.246], [3.524, 8.486, 10.604], [1.451, 8.215, 8.09], [8.616, 4.338, 3.5], [3.156, 2.704, 1.615], [10.976, 7.279, 5.933], [10.874, 1.249, 7.369], [2.169, 5.807, 6.877], [7.553, 1.078, 7.134], [5.425, 0.204, 1.2], [6.06, 3.779, 2.38], [4.912, 1.104, 6.149], [3.422, 0.808, 10.637], [1.476, 2.313, 5.222], [1.671, 9.538, 5.858], [2.884, 0.176, 7.967], [10.655, 5.533, 8.926], [4.71, 3.805, 7.091], [9.111, 3.791, 0.836], [3.558, 5.972, 1.956], [1.664, 3.042, 10.224], [0.779, 10.538, 9.999], [8.173, 0.373, 10.312], [8.274, 1.293, 2.197]], "W": [[8.767, 2.179, 10.786], [1.773, 7.586, 6.382], [10.832, 2.32, 5.999], [4.956, 10.52, 3.305], [6.095, 2.136, 7.009]]}}, "run_times": ["melt and quench on the learned potential PET-MAD-S 1.6, 2 runs (100 atoms): 2,614 to 3,240 s each on 16 vCPUs (AMD EPYC, Intel Xeon).", "r²SCAN response to a field in our DFT code, 4 runs (96 to 101 atoms): 29 to 34 s each on one H100."]}